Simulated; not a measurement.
{"material": "amorphous Co₇₇Ta₁₂B₁₁", "nominal_atomic_percent": {"B": 11.0, "Co": 77.0, "Ta": 12.0}, "how_its_cells_were_made": "The learned potential PET-OMat-S 1.0 cooled 4 melts of about 100 atoms (starting temperature 3600 to 4300 K) at 100 to 120 K/ps, with its pressure corrected to DFT's, to 45% of their starting temperature, and then to 300 K in a few ps. VASP, in r²SCAN at one k-point, with collinear spin from a ferromagnetic start, then relaxed each glass's atoms and volume at 0 K. So fast a quench leaves more disorder than a real glass has, and the composition may really crystallise or unmix.", "cell": "Number 3 of 4. One cell's values scatter about the glass's.", "atoms_in_the_cell": {"B": 11, "Co": 77, "Ta": 12}, "structure": {"method": "A learned potential's quench, relaxed in r²SCAN by VASP.", "cubic_cell_side_angstrom": 10.36, "positions_angstrom": {"B": [[5.88, 1.29, 1.64], [4.54, 3.29, 9.57], [7.43, 5.14, 8.73], [10.11, 3.42, 9.49], [0.25, 0.87, 0.28], [0.67, 5.69, 1.44], [1.02, 1.03, 7.33], [0.41, 9.88, 8.49], [9.52, 8.34, 0.94], [1.97, 1.61, 2.94], [10.09, 7.19, 3.9]], "Co": [[5.33, 9.29, 1.26], [0.85, 8.84, 4.5], [7.58, 9.17, 7.22], [8.94, 8.52, 3.03], [9.57, 0.1, 6.81], [0.8, 9.28, 0.29], [4.79, 4.42, 5.21], [2.77, 4.7, 4.34], [6.28, 6.28, 5.22], [5.15, 8.78, 3.72], [2.64, 5.96, 2.42], [8.98, 2.2, 0.27], [4.23, 0.29, 5.34], [8.92, 6.45, 1.7], [10.06, 1.51, 8.74], [4.39, 7.3, 9.44], [3.87, 4.96, 0.35], [7.49, 8.49, 1.02], [0.74, 7.58, 2.2], [8.41, 6.06, 4.16], [9.27, 8.55, 5.55], [6.97, 10.17, 2.81], [4.64, 7.12, 1.51], [2.56, 5.6, 8.61], [2.43, 6.96, 0.42], [10.26, 6.44, 5.74], [8.99, 9.71, 9.51], [0.1, 1.78, 2.3], [5.87, 2.12, 3.57], [8.4, 3.33, 8.36], [7.17, 0.45, 0.44], [6.64, 4.58, 6.89], [1.28, 3.18, 8.06], [7.01, 4.02, 4.57], [1.72, 7.15, 6.91], [0.17, 6.93, 10.13], [7.65, 4.57, 2.3], [6.49, 5.94, 0.44], [1.99, 8.23, 8.9], [1.91, 6.78, 4.55], [6.55, 0.18, 5.08], [5.88, 2.71, 8.17], [1.18, 10.02, 2.51], [1.03, 3.13, 4.23], [3.92, 9.28, 7.94], [7.26, 8.34, 4.67], [6.71, 6.97, 2.73], [7.88, 2.04, 2.33], [5.73, 0.39, 7.37], [8.13, 6.68, 6.71], [5.26, 5.09, 8.82], [3.18, 9.27, 0.45], [8.83, 4.89, 10.25], [0.37, 5.31, 3.46], [10.35, 2.45, 6.22], [1.09, 4.68, 10.17], [1.55, 4.7, 6.27], [10.01, 8.11, 7.78], [2.71, 2.86, 9.77], [3.17, 8.61, 5.23], [9.05, 4.42, 5.91], [6.16, 7.02, 7.87], [9.1, 3.25, 3.9], [9.18, 10.32, 1.48], [3.54, 2.52, 4.08], [5.47, 8.57, 6.21], [3.81, 3.95, 7.41], [2.92, 8.36, 2.79], [1.71, 9.5, 6.92], [4.41, 2.64, 1.35], [2.05, 0.47, 9.1], [9.89, 3.92, 1.69], [4.32, 6.68, 3.99], [6.22, 9.12, 9.26], [7.58, 1.04, 8.64], [2.2, 1.16, 0.93], [5.34, 2.36, 5.89]], "Ta": [[3.92, 0.41, 2.7], [8.2, 7.32, 9.33], [5.12, 4.65, 2.65], [7.8, 2.1, 6.27], [10.06, 5.39, 8.06], [9.16, 0.48, 4.14], [6.67, 3.27, 0.2], [3.35, 1.55, 7.3], [1.61, 0.77, 5.01], [4.02, 6.39, 6.56], [4.69, 0.85, 9.88], [2.13, 3.62, 1.85]]}}, "density": {"method": "The volume that VASP's r²SCAN gave after the learned potential's quench.", "known_error": "Against 31 measured amorphous metals it was 3% high on average, and its root-mean-square error in a change was 9%.", "g_per_cm3": 10.2}}